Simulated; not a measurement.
{"formula": "Ba2SmMoO6", "space_group": "P-1", "property": "Bader charges", "method": {"name": "r²SCAN+U (U = 2.7 eV on Mo), with Bader's analysis of the density", "program": "our DFT code", "known_error": "In our tests on ten compounds of lanthanides with 4f in the core, our DFT code's charge on the lanthanide was 0.03 to 0.08 e higher than VASP's, and no other element's differed by more."}, "notes": ["Sites are numbered by element in the order of the structure's list, and are given only where an element's atoms differ by 0.05 e or more.", "A Bader charge is not an oxidation state: in a salt it's usually smaller, and in an alloy it also counts how the atoms share the space.", "Our own script averages the atoms' charges, and gives any maximum of the density on a bond between two like atoms of a non-metal or metalloid to those atoms.", "The remaining notes are on the crystal's structure and ground state.", "Sm is calculated as trivalent, with its 4f electrons held in the core, so their moment and levels are left out. Its PAW file is pslibrary's, regenerated with an added f projector that was set by agreement with VASP.", "Sm's empty 4f level may really lie below the conduction band, and narrow the gap.", "The gap in r²SCAN+U may be too narrow, but a U on Mo or W can also open a gap in a crystal that is really a metal.", "r²SCAN+U can choose the wrong magnetic order, or give one to a crystal that really has none.", "A U can give moments to a compound with one d electron that really has none, as it does the metal SrVO₃, and VO₂, whose ions really pair.", "With a U, an order of the d orbitals can distort a crystal far more than it really does."], "caution": "The crystal's structure or ground state is in some doubt; see the notes after the results.", "structure": {"cell": {"a": 5.965, "b": 5.98, "c": 6.001, "alpha": 119.13, "beta": 119.23, "gamma": 91.11}, "sites": [["Ba", "2i", 0.2486, 0.7458, 0.4959], ["Sm", "1a", 0, 0, 0], ["Mo", "1e", 0.5, 0.5, 0], ["O", "2i", 0.2303, 0.698, 0.0009], ["O", "2i", 0.2744, 0.278, 0.5314], ["O", "2i", 0.3008, 0.2298, 0.9818]], "relaxed_in": "r²SCAN+U (U = 2.7 eV on Mo)", "starting_structure": "a calculated one from the Materials Project"}, "values": {"mean_charges_e": {"Ba": 1.58, "Sm": 2.15, "Mo": 2.67, "O": -1.33}, "charges_of_unlike_sites_e": {"O1": -1.34, "O2": -1.35, "O3": -1.29}, "mean_basin_volumes_Å3": {"Ba": 23.1, "Sm": 14.7, "Mo": 9.2, "O": 13.9}}, "ground_state": {"method": "r²SCAN+U", "program": "our DFT code", "energy_above_hull_meV_per_atom": 0, "magnetic_order_without_4f_moments": "antiferromagnetic"}, "notes_on_the_results": {"notes": ["The remaining notes are on the crystal's structure and ground state.", "The crystal's relaxation began in space group I4/m with 10 atoms in the primitive cell, and didn't keep that symmetry."]}, "run_times": {"this_property": ["Our DFT code, r²SCAN+U single point with Bader charges (20 atoms, 144 k-points, spin-polarised): 96 s on 16 vCPUs (AMD EPYC)."]}}